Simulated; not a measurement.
{"material": "amorphous Ta₅₄Ti₂₈Si₁₈ oxide", "family": "optical oxide films and glasses", "design": {"base": "Ta", "second": "Ti", "second_percent": 28, "third": "Si", "third_percent": 18, "fourth": null, "fourth_percent": 0}, "nominal_atomic_percent": {"O": 69.42, "Si": 5.5, "Ta": 16.51, "Ti": 8.56}, "method": "One cell of this glass, which learned potentials quenched from the melt and DFT then relaxed. One cell's values scatter about the glass's. Springs kept the hot anions from pairing. So fast a quench leaves more disorder than a real glass has, and the composition may really crystallise or unmix. VASP then calculated the cells in r²SCAN+rVV10 at one k-point, without spin. A cell counts as relaxed if no force is over 0.15 eV/Å. A learned potential proposes how the ions follow a strain or a field, and directions in which it slides are pinned. That can leave one cell's modulus a fifth too high. The moduli are Voigt's averages, an upper bound. Neighbours are counted within 1.32 times the cation's usual distance to its three nearest anions, and their means are over the cations. The mean bond length averages each kind of bond's median. The formation energy is from the elements' crystals and molecules, whose runs had their own cutoff and k-meshes, with no correction. The electrons' responses are plain r²SCAN's. The spectrum is of independent electrons on a finer mesh, with the empty bands raised by HSE06's shift. Tauc's line is fitted where α is 30,000 to 200,000 per cm, and no gap is given where it ends well below the cells' lowest transitions. The index is at 633 nm, from ε∞ in a finite field, with that spectrum's dispersion.", "check_against_measurements": {"summary": "Against measurements on dense films and bulk glasses of oxides and oxynitrides, this method's mean error, and its root-mean-square error in a change, were: density 1% low and 5% (45 cases); Young's modulus 18% low and 21% (29 cases); index 1% high and 3% (34 cases); dielectric constant κ 3% low and 37% (76 cases); Tauc gap 13% low and 23% (31 cases, and 1 with no value). Over amorphous materials of all sorts, they were 1% high and 2% for 50 bond lengths, and 1% high and 13% for 53 coordination numbers. No formation energy or thermal conductivity was compared.", "properties": {"density": {"bar": "met", "least_change_taken_as_resolved": "12%"}, "Young's modulus": {"bar": "missed, with an error in a change of 21% (23% among films), against a bar of 11% and 64% for predicting no change", "least_change_taken_as_resolved": "26%"}, "refractive index": {"bar": "missed, with an error in a change of 4.1% among films, against a bar of 3.5% and 19% for predicting no change", "least_change_taken_as_resolved": "7%"}, "dielectric constant κ": {"bar": "missed, with an error in a change of 37% (45% among films), against a bar of 15% and 90% for predicting no change", "least_change_taken_as_resolved": "57%"}, "Tauc gap": {"bar": "missed, with an error in a change of 23%, against a bar of 9% and 39% for predicting no change", "least_change_taken_as_resolved": "26%"}, "mean bond length": {"bar": "missed, with an error in a change of 2.7% among films, against a bar of 2% and 22% for predicting no change", "least_change_taken_as_resolved": "4%"}, "mean coordination number": {"bar": "missed, with an error in a change of 13% (15% among films), against a bar of 10% and 69% for predicting no change", "least_change_taken_as_resolved": "17%"}}}, "atoms_in_the_cell": {"O": 68, "Si": 5, "Ta": 16, "Ti": 9}, "density_g_per_cm3": 5.68, "youngs_modulus_gpa": 98.579, "mean_coordination": 5.133, "mean_bond_length_angstrom": 1.893, "formation_energy_ev_per_atom": -3.077, "static_dielectric_constant": 15.82, "refractive_index": 2.049, "tauc_gap_ev": 4.458, "bulk_modulus_gpa": 62.281, "shear_modulus_gpa": 39.872, "electronic_dielectric_constant": 4.027, "hse06_gap_between_levels_at_gamma_ev": 4.143, "failures": [], "structure_from_the_learned_potential": {"cubic_cell_side_angstrom": 11.035, "positions_angstrom": {"O": [[9.59, 10.094, 10.352], [2.837, 3.173, 4.235], [0.18, 4.105, 10.665], [9.381, 4.059, 6.715], [5.713, 8.884, 6.698], [9.23, 4.953, 1.557], [0.681, 4.208, 5.204], [7.356, 8.024, 1.469], [1.165, 7.72, 5.376], [1.315, 4.209, 2.03], [4.217, 7.925, 4.855], [6.958, 8.187, 4.591], [7.606, 5.958, 10.967], [0.97, 10.245, 4.527], [9.778, 8.66, 4.352], [10.946, 5.841, 7.954], [4.279, 3.655, 2.177], [8.634, 5.422, 8.849], [5.534, 7.564, 10.74], [5.28, 2.237, 0.297], [10.44, 2.386, 1.691], [4.314, 3.525, 6.741], [8.64, 3.416, 10.808], [2.669, 2.578, 10.607], [4.781, 6.362, 8.708], [3.035, 5.841, 6.663], [6.934, 10.092, 10.155], [5.058, 4.864, 10.901], [6.255, 4.498, 8.208], [2.097, 7.608, 8.018], [0.73, 1.812, 5.707], [5.823, 6.263, 6.002], [4.568, 10.653, 0.214], [3.032, 8.152, 10.458], [2.316, 8.343, 2.995], [2.896, 5.856, 3.937], [4.625, 1.565, 8.693], [8.916, 6.639, 6.413], [7.121, 1.923, 9.143], [10.968, 9.044, 1.765], [2.391, 5.519, 9.732], [2.446, 0.071, 9.408], [4.608, 9.491, 8.827], [0.557, 1.06, 10.903], [9.09, 1.302, 5.946], [6.808, 4.12, 1.651], [0.818, 9.239, 9.868], [7.444, 1.996, 2.983], [7.588, 10.677, 7.606], [10.187, 6.954, 10.82], [4.575, 1.309, 3.414], [9.73, 1.141, 9.033], [2.977, 1.206, 6.408], [9.432, 3.293, 3.836], [5.644, 6.316, 2.737], [0.388, 10.769, 7.587], [1.725, 3.765, 7.658], [0.223, 6.612, 3.259], [7.042, 10.961, 4.973], [3.277, 6.32, 1.333], [8.253, 1.22, 0.683], [4.701, 8.727, 2.056], [6.661, 10.48, 2.048], [6.632, 1.917, 6.489], [7.192, 7.7, 8.63], [2.337, 1.795, 2.024], [8.378, 6.198, 3.508], [2.722, 9.613, 6.791]], "Si": [[5.712, 7.821, 5.517], [7.646, 0.651, 6.321], [3.489, 2.455, 2.925], [9.449, 5.524, 7.434], [5.369, 3.708, 0.975]], "Ta": [[7.35, 6.193, 1.929], [3.828, 6.41, 10.579], [3.922, 1.178, 10.343], [5.896, 9.225, 0.688], [2.504, 2.991, 6.14], [1.477, 11.003, 6.15], [8.194, 0.613, 9.999], [3.886, 7.231, 2.888], [8.687, 2.946, 1.678], [10.093, 2.872, 5.446], [1.248, 5.113, 3.613], [9.585, 5.064, 10.669], [0.506, 8.583, 3.508], [6.348, 0.632, 3.376], [2.756, 9.249, 8.968], [1.095, 2.693, 0.716]], "Ti": [[10.576, 8.686, 0.014], [6.395, 9.314, 8.311], [4.837, 5.315, 7.16], [2.642, 7.754, 6.181], [1.687, 5.6, 8.087], [8.594, 7.427, 4.791], [5.955, 2.64, 7.985], [6.702, 6.146, 9.398], [0.108, 0.046, 9.507]]}}, "structure_relaxed_by_dft": {"cubic_cell_side_angstrom": 11.001, "positions_angstrom": {"O": [[9.553, 10.057, 10.28], [2.8, 3.174, 4.207], [0.175, 4.052, 10.591], [9.3, 4.085, 6.668], [5.712, 8.869, 6.677], [9.226, 4.934, 1.548], [0.692, 4.206, 5.244], [7.344, 7.996, 1.493], [1.116, 7.705, 5.371], [1.312, 4.19, 2.005], [4.194, 7.881, 4.855], [6.912, 8.164, 4.532], [7.603, 5.945, 10.954], [0.99, 10.23, 4.475], [9.725, 8.67, 4.301], [10.89, 5.807, 7.946], [4.27, 3.668, 2.162], [8.57, 5.416, 8.824], [5.522, 7.53, 10.721], [5.267, 2.24, 0.283], [10.418, 2.358, 1.671], [4.309, 3.505, 6.716], [8.595, 3.406, 10.763], [2.661, 2.599, 10.527], [4.728, 6.358, 8.672], [3.0, 5.79, 6.641], [6.907, 10.068, 10.132], [5.077, 4.878, 10.852], [6.205, 4.484, 8.207], [2.079, 7.561, 7.989], [0.727, 1.802, 5.729], [5.822, 6.245, 6.0], [4.531, 10.615, 0.247], [3.023, 8.145, 10.408], [2.307, 8.32, 2.971], [2.857, 5.841, 3.947], [4.614, 1.538, 8.657], [8.875, 6.689, 6.42], [7.114, 1.926, 9.112], [10.919, 9.027, 1.736], [2.359, 5.488, 9.726], [2.428, 0.089, 9.354], [4.588, 9.483, 8.813], [0.593, 1.005, 10.906], [9.079, 1.296, 5.945], [6.802, 4.105, 1.656], [0.829, 9.212, 9.84], [7.445, 1.989, 2.997], [7.583, 10.666, 7.622], [10.172, 6.928, 10.762], [4.584, 1.325, 3.417], [9.743, 1.168, 9.007], [2.991, 1.193, 6.357], [9.452, 3.289, 3.811], [5.627, 6.281, 2.733], [0.405, 10.661, 7.552], [1.718, 3.721, 7.672], [0.22, 6.593, 3.254], [7.041, 10.893, 4.979], [3.253, 6.292, 1.332], [8.229, 1.206, 0.674], [4.727, 8.709, 2.117], [6.672, 10.473, 2.016], [6.613, 1.916, 6.458], [7.141, 7.672, 8.621], [2.366, 1.779, 1.987], [8.371, 6.141, 3.541], [2.743, 9.559, 6.758]], "Si": [[5.698, 7.801, 5.503], [7.633, 0.647, 6.312], [3.496, 2.456, 2.91], [9.386, 5.536, 7.412], [5.364, 3.714, 0.963]], "Ta": [[7.349, 6.167, 1.947], [3.802, 6.414, 10.538], [3.902, 1.178, 10.315], [5.87, 9.213, 0.707], [2.494, 2.988, 6.124], [1.489, 10.966, 6.116], [8.189, 0.602, 9.95], [3.87, 7.194, 2.881], [8.666, 2.927, 1.671], [10.064, 2.877, 5.445], [1.224, 5.073, 3.605], [9.553, 5.043, 10.615], [0.498, 8.57, 3.484], [6.347, 0.619, 3.383], [2.718, 9.23, 8.897], [1.102, 2.684, 0.698]], "Ti": [[10.533, 8.656, 10.996], [6.362, 9.295, 8.308], [4.812, 5.293, 7.14], [2.614, 7.709, 6.148], [1.666, 5.551, 8.081], [8.558, 7.428, 4.771], [5.936, 2.627, 7.964], [6.655, 6.128, 9.406], [0.136, 0.056, 9.47]]}}, "run_times": ["melt and quench on the learned potential PET-MAD-S 1.6 (with VASP's single points, to correct its pressure), 6 runs (98 to 102 atoms): 3,750 to 6,588 s each on 4 vCPUs (AMD EPYC, Intel Xeon).", "r²SCAN+rVV10 relaxation in VASP, 6 runs (98 to 102 atoms): 1,284 to 3,074 s each on 16 vCPUs (AMD EPYC, Intel Xeon).", "r²SCAN response to a field in VASP, 4 runs (98 atoms): 1,445 to 2,441 s each on 16 vCPUs (AMD EPYC, Intel Xeon).", "r²SCAN response to a field in VASP (again, by damped steps, as the Born charges had missed their sum rule), 2 runs (98 atoms): 3,742 to 5,773 s each on 16 vCPUs (AMD EPYC).", "r²SCAN+rVV10 force constants in VASP, 4 runs (98 atoms): 704 to 1,171 s each on 16 vCPUs (AMD EPYC, Intel Xeon).", "r²SCAN+rVV10 elastic constants in VASP, 6 runs (98 to 102 atoms): 1,090 to 1,969 s each on 16 vCPUs (AMD EPYC, Intel Xeon).", "HSE06 levels in VASP, 4 runs (98 atoms): 207 to 332 s each on 16 vCPUs (AMD EPYC, Intel Xeon).", "r²SCAN optical spectrum in VASP, 4 runs (98 atoms): 538 to 863 s each on 16 vCPUs (AMD EPYC)."]}